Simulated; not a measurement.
{"formula": "KPu2Cl7", "space_group": "Cmmm", "property": "Bader charges", "method": {"name": "r²SCAN+U (U = 1 eV on Pu), with Bader's analysis of the density", "program": "our DFT code", "known_error": "In our tests on over 100 crystals, our DFT code's and VASP's mean charges of an element differed by 0.01 e in the median, and by about 0.3 e at most, in perchlorates, where our DFT code's match a calculation with all the electrons."}, "notes": ["A Bader charge is not an oxidation state: in a salt it's usually smaller, and in an alloy it also counts how the atoms share the space.", "Our own script averages the atoms' charges, and gives any maximum of the density on a bond between two like atoms of a non-metal or metalloid to those atoms.", "The values leave out spin–orbit coupling.", "The remaining notes are on the crystal's structure and ground state.", "With spin–orbit coupling a gap in r²SCAN+U is usually too narrow, so it needn't be nearer the real one than the gap without.", "r²SCAN+U can choose the wrong magnetic order, or give one to a crystal that really has none."], "caution": "The crystal's structure or ground state is in some doubt; see the notes after the results.", "values": {"mean_charges_e": {"K": 0.93, "Pu": 2.09, "Cl": -0.73}, "mean_basin_volumes_Å3": {"K": 26.0, "Pu": 19.8, "Cl": 33.7}}, "structure": {"cell": {"a": 8.706, "b": 13.955, "c": 5.417}, "sites": [["K", "2a", 0, 0, 0], ["Pu", "4j", 0, 0.3032, 0.5], ["Cl", "2c", 0.5, 0, 0.5], ["Cl", "4i", 0, 0.2889, 0], ["Cl", "8q", 0.1871, 0.1379, 0.5]], "relaxed_in": "r²SCAN+U (U = 1 eV on Pu)", "starting_structure": "a calculated one from the Alexandria database"}, "ground_state": {"method": "r²SCAN+U", "program": "our DFT code", "energy_above_hull_meV_per_atom": 58, "magnetic_order": "antiferromagnetic"}, "notes_on_the_results": {"notes": ["The basins leave out 8% of the cell, where the density is under 0.001 electrons per bohr³.", "The remaining notes are on the crystal's structure and ground state.", "The ground state's moments on plutonium are the spins alone, without the orbital moments that spin–orbit coupling brings. The real moments on plutonium, and their order, may be quite different, or they may vanish."]}, "run_times": {"this_property": ["Our DFT code, r²SCAN+U single point with Bader charges (20 atoms, 72 k-points, spin-polarised): 40 s on 16 vCPUs (Intel Xeon)."]}}